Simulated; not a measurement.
{"formula": "Co3Te4", "space_group": "C2/m", "property": "Bader charges", "method": {"name": "r²SCAN, with Bader's analysis of the density", "program": "our DFT code", "known_error": "In our tests on over 100 crystals, our DFT code's and VASP's mean charges of an element differed by 0.01 e in the median, and by about 0.3 e at most, in perchlorates, where our DFT code's match a calculation with all the electrons."}, "notes": ["Sites are numbered by element in the order of the structure's list, and are given only where an element's atoms differ by 0.05 e or more.", "A Bader charge is not an oxidation state: in a salt it's usually smaller, and in an alloy it also counts how the atoms share the space.", "Our own script averages the atoms' charges, and gives any maximum of the density on a bond between two like atoms of a non-metal or metalloid to those atoms.", "Electrons between the atoms, as in an electride, count as an atom's unless the density has a maximum there.", "The values leave out spin–orbit coupling.", "The remaining notes are on the crystal's structure and ground state.", "r²SCAN can give a metal moments that are too large, or that the real one lacks, and can choose the wrong order.", "r²SCAN puts the magnetic metals Cr, Fe and Co too low in energy beside many of their compounds, so this crystal's energy above the hull may be too high."], "values": {"mean_charges_e": {"Co": 0.23, "Te": -0.17}, "charges_of_unlike_sites_e": {"Co1": 0.36, "Co2": 0.16, "Te1": -0.12, "Te2": -0.22}, "mean_basin_volumes_Å3": {"Co": 12.2, "Te": 26.6}}, "structure": {"cell": {"a": 12.755, "b": 3.915, "c": 6.692, "beta": 121.33}, "sites": [["Co", "2a", 0, 0, 0], ["Co", "4i", 0.251, 0, 0.2586], ["Te", "4i", 0.133, 0, 0.4697], ["Te", "4i", 0.3687, 0, 0.0363]], "relaxed_in": "r²SCAN", "starting_structure": "a calculated one from the Alexandria database"}, "ground_state": {"method": "r²SCAN", "program": "our DFT code", "energy_above_hull_meV_per_atom": 52, "magnetic_order": "antiferromagnetic"}, "run_times": {"this_property": ["Our DFT code, r²SCAN single point with Bader charges (14 atoms, 324 k-points, spin-polarised): 58 s on 16 vCPUs (AMD EPYC)."]}}